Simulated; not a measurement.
{"formula": "BiInTe2", "space_group": "R3m", "property": "Seebeck coefficient against doping and temperature", "of": {"carriers": "electrons"}, "method": {"name": "Boltzmann equation at a constant relaxation time, on HSE06's bands with spin–orbit coupling, as our own script fitted them to its levels and r²SCAN's", "program": "The DFT code and BoltzTraP2 26.3.1", "known_error": "In our tests on five undoped semimetals at 300 K, it had the wrong sign in two, and missed the measured coefficients by 8 to 79 μV/K, while it gave another, Fe₂VAl, a false gap of about 1 eV. In later tests with the DFT code on ScAs and WSi₂, whose bands overlap by over 1 eV, it had the right signs, and missed their small coefficients by up to 7 μV/K. Our only test on a doped crystal whose bands overlap by over 0.1 eV in r²SCAN was Cu₃SbSe₄, which is really a semiconductor, and there it missed measured coefficients by up to 370 μV/K. Our checks add no k-points between the lines that a note describes, so a value can occasionally be off by several times what they show, above all where many bands cross near an edge, as in a supercell."}, "notes": ["Each mass is that of one parabolic band with as many electrons and the same conductivity or Seebeck coefficient. Those are of the electrons alone, and count the undoped crystal's own among them.", "The values without an axis are for grains of all orientations side by side.", "While one sign of carrier conducts, the coefficient depends on how the relaxation time changes with energy, and not on its length. The second set of values has scattering in proportion to the density of states, which in doped crystals missed measurements by more, nearly always falling short, and sometimes had the wrong sign. Among undoped semimetals it had the measured sign in CoSi, NbP, NbAs, TaAs and ScAs, but on r²SCAN's bands not in Fe₂VAl.", "Doping only moves the Fermi level in the static crystal's bands, which is crude at 10²¹ per cm³. Phonon drag and polarons are left out, and whether the crystal can be so doped or so heated isn't calculated."], "caution": "Some of these results are doubtful; see the notes after them.", "values": {"net_doping_per_cm3": [1e+18, 1e+19, 1e+20, 1e+21], "seebeck_coefficient_microvolt_per_K": {"300 K": [11, -8, -80, -42], "600 K": [15, -3, -112, -77], "900 K": [12, 2, -85, -101]}, "seebeck_coefficient_with_scattering_by_density_of_states_microvolt_per_K": {"300 K": [34, 24, -21, -7], "600 K": [28, 25, -8, -9], "900 K": [23, 22, 8, -12]}, "seebeck_coefficient_by_axis_microvolt_per_K": {"a": {"300 K": [null, null, -82, -44], "600 K": [33, 15, -109, -81], "900 K": [26, 16, -77, -106]}, "c": {"300 K": [-8, -26, -78, -40], "600 K": [-7, -24, -115, -72], "900 K": [-6, -15, -94, -95]}}, "conductivity_over_relaxation_time_1e18_per_ohm_m_s": {"300 K": [6.6, 6.6, 14, 100], "600 K": [11, 11, 16, 98], "900 K": [19, 19, 21, 91]}, "conductivity_over_relaxation_time_by_axis_1e18_per_ohm_m_s": {"a": {"300 K": [null, null, 10, 83], "600 K": [9.4, 9.2, 12, 79], "900 K": [16, 16, 17, 74]}, "c": {"300 K": [9.2, 9.4, 21, 140], "600 K": [15, 16, 24, 140], "900 K": [26, 26, 30, 120]}}, "undoped_seebeck_coefficient_microvolt_per_K": {"300 K": 13, "600 K": 17, "900 K": 13}, "undoped_seebeck_coefficient_with_scattering_by_density_of_states_microvolt_per_K": {"300 K": 35, "600 K": 28, "900 K": 23}, "undoped_seebeck_coefficient_by_axis_microvolt_per_K": {"a": {"300 K": null, "600 K": 34, "900 K": 27}, "c": {"300 K": -6, "600 K": -5, "900 K": -4}}, "undoped_conductivity_over_relaxation_time_1e18_per_ohm_m_s": {"300 K": 6.7, "600 K": 11, "900 K": 19}, "undoped_conductivity_over_relaxation_time_by_axis_1e18_per_ohm_m_s": {"a": {"300 K": null, "600 K": 9.4, "900 K": 16}, "c": {"300 K": 9.1, "600 K": 15, "900 K": 26}}, "undoped_carriers_of_each_sign_per_cm3": {"300 K": 1.7e+19, "600 K": 3.4e+19, "900 K": 6.9e+19}, "fermi_level_above_the_conduction_band_bottom_eV": {"300 K": [0.03, 0.05, 0.14, 0.38], "600 K": [0.03, 0.04, 0.12, 0.37], "900 K": [0.02, 0.03, 0.09, 0.34]}, "conductivity_mass_in_electron_masses": {"300 K": [0.2, 0.2, 0.21, 0.27], "600 K": [0.21, 0.21, 0.22, 0.29], "900 K": [0.24, 0.24, 0.24, 0.31]}, "seebeck_mass_in_electron_masses": {"300 K": [0.52, 0.53, 0.68, 1.4], "600 K": [0.7, 0.71, 0.82, 1.3], "900 K": [0.91, 0.91, 0.97, 1.2]}, "highest_power_factor_over_relaxation_time_1e10_W_per_m_K2_s": {"300 K": 18, "600 K": 59, "900 K": 94}, "doping_at_that_power_factor_per_cm3": {"300 K": 1e+21, "600 K": 8e+20, "900 K": 8e+20}, "seebeck_coefficient_at_that_power_factor_microvolt_per_K": {"300 K": -42, "600 K": -86, "900 K": -111}, "with_a_coefficient_of_at_least_100_microvolt_per_K": {"highest_power_factor_over_relaxation_time_1e10_W_per_m_K2_s": {"600 K": 57}, "doping_at_that_power_factor_per_cm3": {"600 K": 5e+20}, "seebeck_coefficient_at_that_power_factor_microvolt_per_K": {"600 K": -100}}, "overlap_of_these_bands_eV": 0.12}, "structure": {"cell": {"a": 4.412, "c": 24.324}, "sites": [["Bi", "3a", 0, 0, 0], ["In", "3a", 0, 0, 0.1724], ["Te", "3a", 0, 0, 0.4075], ["Te", "3a", 0, 0, 0.5879]], "relaxed_in": "r²SCAN+rVV10", "starting_structure": "a calculated one from the Alexandria database"}, "ground_state": {"method": "r²SCAN+rVV10", "program": "dft", "energy_above_hull_meV_per_atom": 90, "magnetic_order": "none"}, "notes_on_the_results": {"notes": ["The bands are r²SCAN's, corrected by a fit to HSE06's own levels at 53 k-points. Near the edges the fit misses a point that is left out of it by about 3 meV, on average.", "The bands have an overlap of 0.12 eV, against an overlap of 0.18 eV in r²SCAN with spin–orbit coupling. A narrow gap or an overlap can change much with the method, and these results with it.", "Within 0.3 eV of their bottom, the conduction bands have minima at a point near k = (0.19, 0.41, 1) (6 valleys, in one spin–orbit branch), at a point near k = (0, 0.14, 1.02) (6 valleys, in one spin–orbit branch, 0.14 eV higher), at a point near k = (0.45, 0, 0.92) (6 valleys, in one spin–orbit branch, 0.17 eV higher) and at a point near k = (0.19, 0.19, 0) (6 valleys, in one spin–orbit branch, 0.28 eV higher). Here k is in the reciprocal axes of the conventional cell. Valleys with a barrier of under 15 meV between them count as one. Where the coupling parts the spins, a valley that is named for a point may lie beside it. Where two bands cross, the interpolation can make the crossing look like a valley.", "The sums count the calculated bands' states within 1.2 eV of the band edges, with BoltzTraP2's limit on the Fermi function's argument (fd._FD_XMAX) set to 60. For the second set, our script finds the mean squared velocity at each energy in bins of 0.005 meV, on up to eight randomly shifted k-meshes.", "BoltzTraP2 interpolated the bands from 4,860 k-points that symmetry leaves distinct, and misses further points near the edges by about 2 meV. The crystal's lattice planes lie up to 8.1 Å apart, so each k-point near a band edge was put on a line of 16 across the zone, at right angles to those planes. As a check, the sums were repeated with lines of half as many, and with a Fourier series that is smoother from one line to the next, and on a coarser mesh of the interpolated bands, each time with other random shifts. That changes the given tables of Seebeck coefficients and conductivities by 5% or less, with a coefficient's size taken as at least 86 μV/K and at most 500. Any that it changes by over 5%, or doesn't give, is null, as is an axis's coefficient wherever its conductivity is. So is any mass or power factor that rests on one, or itself changes by over 10%, or whose best doping isn't settled.", "If the real crystal has a gap, even HSE06 may leave it too narrow or closed, since the structure was relaxed without one, which can move the bonds that set it.", "The undoped crystal's own electrons and holes change the coefficient by 10 μV/K or more up to 10¹⁹ per cm³ at 300 K, up to 10²⁰ at 600 K and up to 10²⁰ at 900 K, and the second set's often at heavier doping and lower temperature too. Those values, of which some even have their sign reversed, hang on the overlap, and on giving electrons and holes the same relaxation time.", "The undoped values hang on the overlap, and the coefficient above all on the assumption that electrons and holes have the same relaxation time.", "The highest power factor is sought among the dopings of 10¹⁷ to 10²¹ per cm³ that give the coefficient the carriers' own sign, and leave the Fermi level within 0.5 eV of the overlap. At 300 K it is still rising at one of those limits. At 300 and 600 K its coefficient is under 100 μV/K in size, so the carriers' own conduction of heat would leave a poor thermoelectric.", "The remaining notes are on the crystal's structure and ground state.", "Another structure of this formula, one built by analogy with a form of TlBiTe₂, in space group R-3m, lies 45 meV per atom below the crystal.", "The ground state's bands, in r²SCAN+rVV10, touch or overlap only slightly, and that functional can close a real gap."]}, "run_times": {"this_property": ["r²SCAN single point, 2 runs (4 atoms): 5 s (75 k-points) and 28 s (1,728 k-points) on 4 vCPUs (AMD EPYC).", "r²SCAN single point with band energies, 2 runs (4 atoms, 392 k-points): 10 s (bands at 11 k-points) and 20 s (bands at 181 k-points) on 4 vCPUs (AMD EPYC).", "r²SCAN single point with band energies (4 atoms, 392 k-points, bands at 612 k-points): 17 s on 16 vCPUs (AMD EPYC).", "r²SCAN+SOC single point with band energies, 10 runs (4 atoms, 400 k-points): from 11 s (bands at 8 k-points) to 24 s (bands at 136 k-points) on 16 vCPUs (AMD EPYC), summing to 3.2 min.", "r²SCAN+SOC single point with band energies (4 atoms, 400 k-points, bands at 4 k-points): 23 s on 4 vCPUs (AMD EPYC).", "Gaussian-process model of a hybrid's correction to the bands, 3 runs: 2 s each on 4 vCPUs (AMD EPYC), summing to 6 s.", "HSE06+SOC single point with band energies, 2 runs (4 atoms, 49 k-points, light settings): 98 s (bands at 20 k-points) and 1.7 min (bands at 25 k-points) on 16 vCPUs (AMD EPYC).", "r²SCAN+SOC single point with band energies, 19 runs (4 atoms, 400 k-points): from 24 s (bands at 216 k-points) to 56 s (bands at 217 k-points) on 16 vCPUs (Intel Xeon), summing to 9.7 min.", "BoltzTraP2, band interpolation and Boltzmann transport, 3 runs (4 atoms, 8 bands): from 3.8 min (3,336 irreducible k-points) to 5.3 min (4,860 irreducible k-points) on 16 vCPUs (AMD EPYC), summing to 14 min.", "BoltzTraP2, band interpolation and Boltzmann transport (4 atoms, 8 bands, 4,860 irreducible k-points): 4.1 min on 4 vCPUs (AMD EPYC).", "BoltzTraP2, band interpolation and search for valleys (4 atoms, 8 bands, 760 irreducible k-points): 33 s on 4 vCPUs (AMD EPYC).", "Together these used 8.5 vCPU-hours."]}}